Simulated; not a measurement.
{"formula": "CoRuIr3", "space_group": "C2/m", "property": "Mössbauer parameters", "of": {"nucleus": "193Ir"}, "method": {"name": "r²SCAN", "program": "dft", "known_error": "These runs use the DFT code's usual PAW data, as the ground state did."}, "notes": ["The hyperfine field rests on the calculated magnetic order, leaves out its orbital and dipolar parts, which can be as large, and isn't given as a value. It has hardly been tested at this nucleus, and may be several times off.", "Spin–orbit coupling is left out, which can move the gradients at and beside Ir. In our tests it moved some heavy elements' by next to nothing, and Bi's in Bi₂Se₃ by over half.", "The gradients are those of the magnetic state, whose order, uneven filling of the orbitals or slight distortion can give a site a gradient or an asymmetry that the structure's symmetry forbids.", "The remaining notes are on the crystal's structure and ground state.", "r²SCAN puts the magnetic metals Cr, Fe and Co too low in energy beside many of their compounds, so one that has been made can seem unstable, most of all where that element is among its competing phases.", "r²SCAN can give a metal moments that are too large, or that the real one lacks, and can choose the wrong order."], "values": {"sites": {"Ir1": {"isomer_shift_mm_per_s": 0.51, "quadrupole_splitting_mm_per_s": 0.49, "Vzz_1e21_V_per_m2": 3.18, "asymmetry": 0.05, "Vzz_axis": "at 33° to its shortest bond (to Ru)", "contact_hyperfine_field_T": null}, "Ir2": {"isomer_shift_mm_per_s": 0.5, "quadrupole_splitting_mm_per_s": -0.37, "Vzz_1e21_V_per_m2": -2.37, "asymmetry": 0.0, "Vzz_axis": "towards a neighbouring Co", "contact_hyperfine_field_T": null}, "Ir3": {"isomer_shift_mm_per_s": 0.33, "quadrupole_splitting_mm_per_s": -0.19, "Vzz_1e21_V_per_m2": -1.1, "asymmetry": 0.77, "Vzz_axis": "along b (towards a neighbouring Ir)", "contact_hyperfine_field_T": null}}, "mean_isomer_shift_mm_per_s": 0.45}, "structure": {"cell": {"a": 9.774, "b": 2.705, "c": 10.23, "beta": 93.45}, "sites": [["Co", "4i", 0.1361, 0, 0.4853], ["Ru", "4i", 0.3329, 0, 0.0836], ["Ir", "4i", 0.0676, 0, 0.1177], ["Ir", "4i", 0.2649, 0, 0.7106], ["Ir", "4i", 0.4681, 0, 0.3261]], "relaxed_in": "r²SCAN", "starting_structure": "a calculated one from the Alexandria database"}, "ground_state": {"method": "r²SCAN", "program": "dft", "energy_above_hull_meV_per_atom": 36, "magnetic_order": "ferromagnetic"}, "notes_on_the_results": {"notes": ["The parameters are for atoms at rest. Velocities are for the γ ray of 73 keV. The splitting has the sign of eQVzz, for the ground level's tabulated quadrupole moment Q of +751 mb (Stone, IAEA, INDC(NDS)-0833, 2021). A site's number counts its element's sites in the structure's order.", "At Ir1 the calculation gives a contact hyperfine field of −10.2 T, counted as positive along the crystal's net spin moment.", "At Ir2 the calculation gives a contact hyperfine field of −27.5 T, counted as positive along the crystal's net spin moment.", "At Ir3 the calculation gives a contact hyperfine field of −44.9 T, counted as positive along the crystal's net spin moment.", "By Löwdin's projections in the DFT code, Ir1's d orbitals hold 7.83 electrons, and dxy + dx²−y² − (dxz + dyz)/2 − dz² is 0.00, with z along the axis of Vzz; Ir2's d orbitals hold 7.90 electrons, and dxy + dx²−y² − (dxz + dyz)/2 − dz² is −0.07, with z along the axis of Vzz; Ir3's d orbitals hold 7.93 electrons, and dxy + dx²−y² − (dxz + dyz)/2 − dz² is +0.05, with z along the axis of Vzz. These counts move charge from anions to cations, so they compare only between sites with like neighbours, and to about 0.03 electron. A positive imbalance makes Vzz more positive, but uneven p orbitals, which aren't counted, often outweigh it.", "The isomer shift is against Ir metal, from the density at the nucleus by a straight line that is fitted to the measured shifts of 7 sites. So few sites make the known error itself unsure, and five of them are complex ions, which we calculated in salts of our own choice."]}, "run_times": {"this_property": ["r²SCAN single point with electric field gradients (10 atoms, 2,880 k-points, spin-polarised): 2.6 min on 16 vCPUs (Intel Xeon).", "r²SCAN single point with electric field gradients on a coarser k-mesh as a check (10 atoms, 1,500 k-points, spin-polarised): 4.0 min on 16 vCPUs (Intel Xeon).", "r²SCAN single point (10 atoms, 720 k-points, spin-polarised): 71 s on 16 vCPUs (AMD EPYC).", "Together these used 2.1 vCPU-hours."]}}